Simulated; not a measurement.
{"formula": "V3TeBr4Cl3", "space_group": "P1", "property": "a calculation that gave no result", "of": {"calculation": "the peeling of one layer"}, "method": {"name": "the peeling of one layer, for the crystal as relaxed in r²SCAN+U+rVV10 (U = 1 eV on V)", "program": "The DFT code for the ground state"}, "notes": ["The remaining notes are on the crystal's structure and ground state.", "In our tests on five chlorides and bromides, the gap in r²SCAN with a U was up to 1.5 eV too narrow.", "r²SCAN+U+rVV10 can choose the wrong magnetic order, or give one to a crystal that really has none.", "With a U, an order of the d orbitals can distort a crystal far more than it really does."], "caution": "Some of these results are doubtful; see the notes after them.", "structure": {"cell": {"a": 6.219, "b": 7.222, "c": 7.226, "alpha": 61.29, "beta": 89.19, "gamma": 89.55}, "sites": [["V", "1a", 0, 0, 0], ["V", "1a", 0.0003, 0.4838, 0.5153], ["V", "1a", 0.9956, 0.0098, 0.5276], ["Te", "1a", 0.7051, 0.1758, 0.6762], ["Br", "1a", 0.2409, 0.8357, 0.3435], ["Br", "1a", 0.7691, 0.6712, 0.6736], ["Br", "1a", 0.7746, 0.158, 0.1831], ["Br", "1a", 0.7781, 0.6709, 0.173], ["Cl", "1a", 0.2052, 0.3165, 0.8397], ["Cl", "1a", 0.2195, 0.8533, 0.8319], ["Cl", "1a", 0.2207, 0.3262, 0.3598]], "relaxed_in": "r²SCAN+U+rVV10 (U = 1 eV on V)", "starting_structure": "a calculated one, made by putting other elements into a structure from the Materials Project or the Crystallography Open Database and relaxing it with the learned potential PET-OMat"}, "ground_state": {"method": "r²SCAN+U+rVV10", "program": "dft", "energy_above_hull_meV_per_atom": 139, "magnetic_order": "antiferromagnetic"}, "notes_on_the_results": {"notes": ["Those differ slightly, which adds to the error of any difference between the runs, and can by itself fail a check.", "One of the crystal's layers was to be taken out into vacuum, but its electrons with a U went into other orbitals than they fill in the crystal.", "The remaining notes are on the crystal's structure and ground state.", "The crystal's relaxation began in space group P3m1 with 11 atoms in the primitive cell, and didn't keep that symmetry."]}, "run_times": {"this_calculation": ["r²SCAN+U+rVV10 single point, 2 runs (22 atoms, spin-polarised): 40 s (90 k-points) and 56 s (15 k-points, cell with vacuum) on 16 vCPUs (AMD EPYC).", "r²SCAN+U+rVV10 relaxation in a fixed cell, 2 runs (22 atoms, 15 k-points, spin-polarised, cell with vacuum, 6 steps): 97 s to 2.0 min each on 16 vCPUs (AMD EPYC).", "r²SCAN+U+rVV10 relaxation in a fixed cell, 2 runs (22 atoms, 15 k-points, spin-polarised, cell with vacuum, 6 steps): 12 to 26 min each on 32 vCPUs.", "Together these used 21 vCPU-hours."]}}